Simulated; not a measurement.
{"formula": "TaN", "space_group": "Fm-3m", "property": "barrier to an atom's migration", "of": {"atom": "N", "mechanism": "interstitial", "path": "the easiest"}, "method": {"name": "a search for hops in the learned potential PET-MAD, which gave no path to be calculated in r²SCAN", "program": "UPET 0.3.1 and ASE 3.30", "known_error": "For self-interstitials in our tests, plain r²SCAN was within 0.06 eV of the measured barrier in four pure metals, and 0.8 eV above it in platinum."}, "notes": ["Within one search, any second potential only recalculates the energies, with no atom moved, and its figures aren't given here.", "The values leave out spin–orbit coupling."], "structure": {"cell": {"a": 4.396}, "sites": [["Ta", "4a", 0, 0, 0], ["N", "4b", 0.5, 0.5, 0.5]], "relaxed_in": "r²SCAN", "starting_structure": "a calculated one from the Materials Project"}, "values": {"barrier_eV": null}, "ground_state": {"method": "r²SCAN", "program": "dft", "energy_above_hull_meV_per_atom": 397, "magnetic_order": "none"}, "notes_on_the_results": {"notes": ["No barrier is given, since the perfect crystal is unstable in the learned potential PET-MAD: relaxed from small random shifts, its atoms end up to 0.2 Å from their sites, and its energy falls by 70 meV per atom, which is too far for the search to follow hops between those sites. That rests on structures that the potential relaxed and DFT didn't.", "The remaining notes are on the crystal's structure and ground state.", "The crystal lies 397 meV per atom above another structure of this formula, a measured one (COD 2106407) in space group P-62m."]}, "run_times": {"this_property": ["The learned potential PET-MAD, relaxations and nudged elastic bands for an interstitial's hops, unfinished (55 atoms): 30 s on 16 vCPUs (Intel Xeon)."]}}